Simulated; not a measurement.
{"formula": "C14H17NO6S", "space_group": "P-1", "property": "spin–orbit splittings at the band edges", "method": {"name": "r²SCAN with spin–orbit coupling", "program": "dft", "known_error": "In our tests on 11 semiconductors with no atom heavier than tellurium, r²SCAN's split-off energies were typically 5% under the measured ones (in Carrier and Wei, arXiv:cond-mat/0403409), while its gaps are usually too narrow, and its spin splittings have had only one test against measurement (Sakano et al., arXiv:1205.3005)."}, "notes": ["The bands, and so the gap, were made self-consistent with spin–orbit coupling, with no atom moved.", "The crystal has an inversion, which with time reversal keeps every level twofold, so no band's spins are split.", "Coordinates of k are in the reciprocal axes of the conventional cell.", "The remaining notes are on the crystal's structure and ground state.", "In a crystal of molecules, the gap in r²SCAN+rVV10 was typically 35 to 45% narrower than by G₀W₀ in our tests."], "structure": {"cell": {"a": 7.16, "b": 7.227, "c": 15.685, "alpha": 88.56, "beta": 87.65, "gamma": 64.02}, "sites": [["C", "2i", 0.0137, 0.0687, 0.349], ["C", "2i", 0.0853, 0.8826, 0.2913], ["C", "2i", 0.1291, 0.2684, 0.4453], ["C", "2i", 0.1773, 0.4421, 0.1438], ["C", "2i", 0.2014, 0.0949, 0.3807], ["C", "2i", 0.1938, 0.2796, 0.0866], ["C", "2i", 0.2493, 0.9528, 0.954], ["C", "2i", 0.2546, 0.2787, 0.0044], ["C", "2i", 0.2759, 0.8198, 0.8879], ["C", "2i", 0.2802, 0.1304, 0.9392], ["C", "2i", 0.3328, 0.8625, 0.8061], ["C", "2i", 0.3407, 0.168, 0.8571], ["C", "2i", 0.3658, 0.8946, 0.4169], ["C", "2i", 0.3657, 0.0361, 0.7904], ["H", "2i", 0.0083, 0.4109, 0.4204], ["H", "2i", 0.0472, 0.6803, 0.7355], ["H", "2i", 0.0746, 0.9548, 0.5968], ["H", "2i", 0.0666, 0.2277, 0.5038], ["H", "2i", 0.11, 0.609, 0.2869], ["H", "2i", 0.1581, 0.1607, 0.116], ["H", "2i", 0.2063, 0.9181, 0.0174], ["H", "2i", 0.2038, 0.6925, 0.1561], ["H", "2i", 0.2596, 0.2988, 0.4617], ["H", "2i", 0.2537, 0.6822, 0.8993], ["H", "2i", 0.2694, 0.1391, 0.3247], ["H", "2i", 0.29, 0.4044, 0.9831], ["H", "2i", 0.3066, 0.8432, 0.4735], ["H", "2i", 0.3687, 0.302, 0.8449], ["H", "2i", 0.4095, 0.0681, 0.7268], ["H", "2i", 0.4231, 0.7693, 0.3708], ["H", "2i", 0.4978, 0.9198, 0.4357], ["O", "2i", 0.0733, 0.7244, 0.3287], ["O", "2i", 0.1191, 0.443, 0.2196], ["O", "2i", 0.1459, 0.8854, 0.217], ["O", "2i", 0.2262, 0.5852, 0.1114], ["O", "2i", 0.4486, 0.4907, 0.7529], ["O", "2i", 0.4458, 0.7596, 0.6486], ["N", "2i", 0.1208, 0.7433, 0.6955], ["S", "2i", 0.354, 0.6985, 0.7203]], "relaxed_in": "r²SCAN+rVV10", "starting_structure": "a measured one from the Crystallography Open Database"}, "values": {"r²SCAN_gap_without_the_coupling_eV": 2.72, "r²SCAN_gap_with_the_coupling_eV": 2.72, "valence_top_at": "near k = (0.17, −0.08, 0.33)", "conduction_bottom_at": "zone-boundary point k = (0.5, 0.5, 0.5)", "valence_spin_splitting_meV": 0, "valence_spin_splitting_coefficient_α_eV_Å": 0, "conduction_spin_splitting_meV": 0, "conduction_spin_splitting_coefficient_α_eV_Å": 0}, "ground_state": {"method": "r²SCAN+rVV10", "program": "dft", "energy_above_hull_meV_per_atom": 190, "magnetic_order": "none"}, "notes_on_the_results": {"notes": ["Without the coupling, neither edge is a threefold level that lies clear of the other bands, so no split-off energy is given."]}, "run_times": {"this_property": ["r²SCAN single point, 2 runs (78 atoms): 16 s (18 k-points) and 24 s (60 k-points) on 16 vCPUs (Intel Xeon).", "r²SCAN single point with band energies, 2 runs (78 atoms, 18 k-points): 21 s (bands at 38 k-points) and 51 s (bands at 71 k-points) on 16 vCPUs (Intel Xeon).", "r²SCAN+SOC single point with band energies (78 atoms, 18 k-points, with a search for the band edges over many further k-points): 33 s on 16 vCPUs (Intel Xeon).", "Together these used 39 vCPU-minutes."]}}